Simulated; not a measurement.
{"step": "CoH(PF3)4* + H* → Co(PF3)4* + H2*", "covered_by": "H*, 16 in the cell, or 10.2 a nm²", "face": "CoSi(100)", "about": "Part of a network of reactions for the thermal atomic layer deposition of CoSi on itself. The slab was cut from the crystal at rev-vdW-DF2's lattice (a = 4.419 Å), and is 7.5 Å thick, with its lowest 50% of atoms held and Co and Si outermost. In rev-vdW-DF2 it had the lowest surface energy, by only 1 to 3%, of 29 endings of 6 low-index faces that aren't polar, each in its smallest cell, at chemical potentials midway between those of the film's equilibria with its two neighbouring solids. In rev-vdW-DF2's tests of this slab with Cl, CO and an adatom, a finer k-mesh than the energies' moved an energy of adsorption by up to 0.008 eV (0.5%), a wider cell (where the site was the same) by 0.005 eV (0.3%), and more held layers by 0.01 eV (0.7%), where the percentages are of those energies' mean size. The clean slab has no moment in rev-vdW-DF2, but r²SCAN+rVV10 has a magnetic state that is 20 meV an atom lower, which isn't used.", "method": "Plane-wave PAW DFT in our DFT code. rev-vdW-DF2 made the structures and vibrations, from starts that learned potentials proposed, and r²SCAN+rVV10, optB88-vdW and RPBE are single points on those structures. optB88-vdW is close kin to rev-vdW-DF2, so their agreement shows little. RPBE has no dispersion, so it binds large fragments too weakly, to the slab and to each other. A star marks what is adsorbed. Energies are electronic, with no zero-point energy unless they say so. PET-MAD ran with D3 dispersion. The slab is Co64Si64, with its lowest 64 atoms held, in a cell of 1.56 nm² by 27.5 Å, with a dipole correction. Its k-mesh is 2×2 shifted for structures and 2×2 shifted for energies, which are extrapolated from a Gaussian smearing of 0.2 eV. Each energy had a search for lower electronic states. rev-vdW-DF2's also tested for a magnet, and the other methods have spin only where it found one. In a bond or a structure the slab's atoms are marked (s) and the layer's (l), and z is from the slab's highest atom under the layer alone. Atoms count as bonded within 1.22 times the sum of their covalent radii plus 0.1 Å, and hollows of different stacking aren't told apart. Wavenumbers are with the slab held still, so by the reduced mass the stretch of a bond to one of its atoms is too low, by up to about half where that atom is much the lighter. The layer is held still too, so the stretch of a heavy atom's bond to one of its light atoms can be several times too low. The layer's copies are spectators, and whatever the equation names is added to them. Every structure has that same count, which stay whole on the slab but are arranged anew, and its energy is taken against the layer alone, as its own search arranged it, which needn't be the lowest way. What is added can squeeze the spectators into the rest of a small cell, which can cost more than on a wide face at this coverage. Only a metal atom that is added, bare or in a complex, may bond to spectators, and not if one of its ligands is their like. Any other bond to one counts as another species, and so as another step. Whether such a layer would form, or last at a process's temperature, isn't tested here. Each reactant and product is at its lowest found, in a cell of its own with the whole layer. But CoH(PF3)4* was sought by landing the free molecule, so a lower form may lie behind a barrier. A path may pass through such a form, and the values still count from the given one.", "the_layer_alone_in_rev-vdW-DF2": {"copies_by_their_bonds": {"H to 1 Co": 8, "H to 1 Co and 1 Si": 8}}, "search": "The learned potential PET-MAD began 18 scans and 40 guesses with the bonds half made, tried tops in 64 further arrangements of the spectators, and refined the lowest. DFT tried 2 of its lowest paths, and a lower one may exist. Moves between sites, of the spectators too, are taken to be faster than the step.", "known_errors": ["Against 15 barriers of small molecules on Ru, Rh, Ir and NiAl, derived from measurements (three are those of functionals that match molecular beams, one of them RPBE), the mean absolute error was 0.41 eV (46% of the mean size) in rev-vdW-DF2, 0.50 (55%) in r²SCAN+rVV10, 0.35 (39%) in optB88-vdW and 0.16 (18%) in RPBE. On average rev-vdW-DF2 put the 7 from the gas 0.56 eV (77%) too low, the 5 splittings on the surface 0.29 eV (31%) too low and the 3 recombinations 0.28 eV (22%) too high. In rev-vdW-DF2, 29 differences between them of over 0.2 eV (0.87 on average) were 58% off, and 86% had the right sign. So rev-vdW-DF2 missed our pass mark (0.2 eV and 25%, with differences under 50% off and 85% right in sign). RPBE met it. Trends between faces are barely tested. No measured case had a halogen, a precursor or a large ligand, or was on Mo or a silicide.", "In all 26 whole reactions that were checked against tabulated enthalpies (of metal halides, carbonyls and RuO₄), all four methods put the way from the gaseous precursor to the film too far uphill, by a mean 1.6 to 1.9 eV a molecule (47% to 57% of the mean size). Their spread doesn't show this error, and how it's shared among the steps is unknown.", "That check is of clean faces. Among spectators only two values were checked, water's binding among O on Ru and CO's barrier to burning among O on Rh (with 0.44 of a layer, against the measured 0.5), and the mean absolute error was 0.18 eV (20% of the mean size) in rev-vdW-DF2, 0.33 (37%) in r²SCAN+rVV10, 0.18 (21%) in optB88-vdW and 0.27 (30%) in RPBE. These are too few for a pass.", "A lower arrangement may exist. A fragment that is no step's reactant has seldom had such a start.", "Of 161 random states and tops on covered faces, a search twice as long from another seed found one lower by over 0.1 eV for 29 (18%), by 1.12 eV at most, and only a higher one for 25. It found one for 1 of the 2 that had none.", "In 14 random cases with no spin in the narrower cells, VASP's r²SCAN+rVV10 gave the saddles' heights over their two ends within 0.008 eV of this program's on average (1.0% of their mean size), and 0.04 eV at worst."], "outcome": "The top is a saddle that was converged on DFT's forces, with a negative curvature along its mode. DFT relaxations from its two sides gave the structures before and after it. Those could stop at 0.05 eV/Å, so either may be a shelf and no true minimum.", "top_above_the_reactants_eV": {"covered": {"rev-vdW-DF2": 0.53, "r²SCAN+rVV10": 0.67, "optB88-vdW": 0.53, "RPBE": 0.79, "range": "0.26 eV, 41% of their mean size (0.14 eV without RPBE)"}, "clean": {"rev-vdW-DF2": 0.33, "r²SCAN+rVV10": 0.44, "optB88-vdW": 0.33, "RPBE": 0.11}}, "rise_of_the_top_from_the_clean_face_eV": {"rev-vdW-DF2": 0.55, "r²SCAN+rVV10": 0.63, "optB88-vdW": 0.59, "RPBE": 0.65, "range": "0.10 eV, 17% of their mean size (0.08 eV without RPBE)", "signs": "agree"}, "rates": {"about": "By transition-state theory, at kT/h over the highest in free energy of the top and the two sides, with no tunnelling, diffusion or count of equivalent paths. Where two fragments meet, a constant is per site, and is to be multiplied by both coverages. The adsorbate's atoms vibrate harmonically on a rigid slab, with imaginary modes and those under 50 cm⁻¹ raised to that, which understates the entropy of what is loosely bound. They leave out the layer's own vibrations and the entropy of its arrangements. The products apart have no energy here, so no rise to them is counted.", "°C": [200, 300, 400], "forward": {"rev-vdW-DF2_zero_point_change_to_the_top_eV": -0.05, "rev-vdW-DF2_prefactor_over_the_top_at_300_°C_per_s": "2.6e+12", "log10_rate_constant_per_s": {"rev-vdW-DF2": [7.3, 8.3, 8.9], "r²SCAN+rVV10": [5.8, 7.0, 7.8], "optB88-vdW": [7.3, 8.2, 8.9], "RPBE": [4.5, 5.9, 6.9], "range": [2.8, 2.4, 2.0], "range_without_RPBE": [1.5, 1.3, 1.1]}}}, "in_rev-vdW-DF2": {"apart": {"CoH(PF3)4*": "it lies clear of the slab", "H*": "H to 1 Co"}, "along_the_path": {"before": {"eV_against_the_top_on_the_structures_mesh": -0.57, "parting_Co1–H18_Å": 1.5, "forming_H18–H19_Å": 1.84, "bonded": "H to 1 Co"}, "top": {"eV_against_the_top_on_the_structures_mesh": 0.0, "parting_Co1–H18_Å": 2.38, "forming_H18–H19_Å": 0.92, "bonded": "H to 1 Co (×2)"}, "after": {"eV_against_the_top_on_the_structures_mesh": 0.0, "parting_Co1–H18_Å": 2.47, "forming_H18–H19_Å": 0.92, "bonded": "H to 1 Co (×2)"}}, "at_the_top": {"bonds_to_the_slab_Å": {"H18–Co(s)": [1.77], "H19–Co(s)": [1.57]}, "own_bonds_Å": {"Co1–P3": 2.05, "F2–P3": 1.59, "P3–F4": 1.6, "P3–F5": 1.61, "Co1–P7": 2.05, "F6–P7": 1.6, "P7–F8": 1.58, "P7–F9": 1.61, "Co1–P11": 2.05, "F10–P11": 1.59, "P11–F12": 1.59, "P11–F13": 1.61, "Co1–P15": 2.07, "F14–P15": 1.58, "P15–F16": 1.58, "P15–F17": 1.58}, "bader_charge_e": -0.6, "bader_charges_e": {"Co1": -0.07, "F2": -0.79, "P3": 2.25, "F4": -0.81, "F5": -0.81, "F6": -0.8, "P7": 2.25, "F8": -0.79, "F9": -0.81, "F10": -0.81, "P11": 2.24, "F12": -0.79, "F13": -0.82, "F14": -0.79, "P15": 2.37, "F16": -0.79, "F17": -0.79}, "work_function_eV": {"the_layer_alone": 4.95, "with_it": 5.89}, "wavenumbers_cm-1": "41i 17 19 24 32 33 36 38 42 51 53 59 62 69 73 172 178 180 190 212 213 215 219 223 236 331 339 340 341 344 346 358 359 391 393 397 456 493 499 502 503 564 716 724 737 755 758 776 792 796 797 802 831 835 861 1497 2212", "to_the_nearest_spectators_Å": ["H18–H(l) 1.96", "F4–H(l) 2.53", "F13–H(l) 2.62"], "structure_Å": "Co1 0.00 0.00 4.22; F2 -2.63 -1.60 4.93; P3 -1.65 -1.13 3.78; F4 -1.48 -2.56 3.10; F5 -2.81 -0.62 2.79; F6 1.81 -2.44 3.32; P7 1.79 -0.95 3.89; F8 2.82 -1.19 5.07; F9 2.86 -0.37 2.84; F10 -1.39 2.72 3.29; P11 -0.07 2.01 3.85; F12 0.21 3.06 5.00; F13 0.93 2.67 2.77; F14 1.07 0.72 7.11; P15 -0.06 -0.01 6.29; F16 -0.03 -1.38 7.06; F17 -1.31 0.62 7.04; H18 0.06 -0.03 1.85; H19 0.68 0.37 1.31; Co(s) 0.08 -0.50 0.14; H(l) 0.19 -1.83 1.08; H(l) -3.18 -2.90 1.26; H(l) 0.18 4.55 1.10"}}, "notes": ["Some of the clean face's values are from a cell of another width."], "run_times": ["a search for a fragment's layers with the learned potential PET-MAD (165 atoms): 6,448 s on 16 vCPUs (Intel Xeon).", "anneals by molecular dynamics, and relaxations with a learned potential, and not DFT (144 atoms): 47 s on one shared H100.", "relaxations with a learned potential, and not DFT (144 atoms): 1 s on one shared H100.", "rev-vdW-DF2 relaxation of a slab in our DFT code, 4 runs (144 atoms): 123 to 362 s each on 16 vCPUs (AMD EPYC, Intel Xeon).", "rev-vdW-DF2 single point on a slab in our DFT code, with a search for lower electronic states, 4 runs (144 to 163 atoms): 45 to 1,797 s each on 16 vCPUs (AMD EPYC).", "a search for a fragment's poses with the learned potential PET-MAD (146 atoms): 1,573 s on 16 vCPUs (AMD EPYC).", "a search for a step's saddles with the learned potential PET-MAD, 2 runs (147 to 163 atoms): 3,038 to 4,481 s each on 16 vCPUs (Intel Xeon).", "a search for a fragment's poses among spectators with the learned potential PET-MAD (162 atoms): 911 s on 16 vCPUs (Intel Xeon).", "rev-vdW-DF2 search for a saddle and its ends in our DFT code, with the learned potential PET-MAD choosing the steps (163 atoms): 3,582 s on 16 vCPUs (Intel Xeon).", "r²SCAN+rVV10 single point on a slab in our DFT code, with a search for lower electronic states, 2 runs (144 to 163 atoms): 218 to 396 s each on 16 vCPUs (AMD EPYC, Intel Xeon).", "optB88-vdW single point on a slab in our DFT code, with a search for lower electronic states, 2 runs (144 to 163 atoms): 55 to 56 s each on 16 vCPUs (AMD EPYC).", "RPBE single point on a slab in our DFT code, with a search for lower electronic states, 2 runs (144 to 163 atoms): 41 to 84 s each on 16 vCPUs (AMD EPYC, Intel Xeon).", "rev-vdW-DF2 force constants of an adsorbate by finite differences in our DFT code, 4 runs (163 atoms): 934 to 1,420 s each on 16 vCPUs (AMD EPYC, Intel Xeon)."]}